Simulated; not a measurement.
{"formula": "Er2S3", "space_group": "P2_1/m", "property": "band gap under pressure", "method": {"name": "r²SCAN, from cells of slightly less and more volume with the shape and atoms relaxed, at 0 K", "program": "our DFT code", "known_error": "In our tests of r²SCAN on nine mostly stiff crystals without moments, the gap's dE/d ln V was on average 1.0 eV from the measured one and its dE/dP 7 meV per GPa, though a soft crystal's error per GPa can be many times that; none of those tests used our PAW files with 4f in the core."}, "notes": ["With 4f held in the core, the band edges are those of the other electrons, and the real crystal may have a 4f level between them.", "The remaining notes are on the crystal's structure and ground state.", "A real form can lie above another if it is made at high pressure or temperature. DFT can also misrank two forms, as r²SCAN puts rutile above anatase, and hcp Co above bcc.", "Er is calculated as trivalent, with its 4f electrons held in the core, so their moment and levels are left out. Its PAW file is pslibrary's, regenerated with an added f projector that was set by agreement with VASP.", "The gap in r²SCAN is typically 20 to 30% too narrow, by our tests."], "caution": "The crystal's structure or ground state is in some doubt; see the notes after the results.", "structure": {"cell": {"a": 10.077, "b": 3.975, "c": 17.489, "beta": 98.64}, "sites": [["Er", "2e", 0.0131, 0.25, 0.1006], ["Er", "2e", 0.3112, 0.25, 0.4797], ["Er", "2e", 0.3124, 0.25, 0.7793], ["Er", "2e", 0.3758, 0.25, 0.0701], ["Er", "2e", 0.6699, 0.25, 0.7183], ["Er", "2e", 0.9515, 0.25, 0.3852], ["S", "2e", 0.1328, 0.25, 0.969], ["S", "2e", 0.1815, 0.25, 0.3187], ["S", "2e", 0.2309, 0.25, 0.6273], ["S", "2e", 0.4477, 0.25, 0.9247], ["S", "2e", 0.4928, 0.25, 0.2322], ["S", "2e", 0.5485, 0.25, 0.5759], ["S", "2e", 0.7898, 0.25, 0.8681], ["S", "2e", 0.8624, 0.25, 0.2174], ["S", "2e", 0.8844, 0.25, 0.5323]], "relaxed_in": "r²SCAN", "starting_structure": "a measured one from the Crystallography Open Database"}, "values": {"gap_slope_with_pressure_meV_per_GPa": -39.8, "gap_slope_with_log_volume_eV": 2.99, "least_direct_gap_slope_with_log_volume_eV": 2.99, "hydrostatic_bulk_modulus_GPa": 75.1}, "ground_state": {"method": "r²SCAN", "program": "our DFT code", "energy_above_hull_meV_per_atom": 11, "band_gap_eV": 1.81, "magnetic_order_without_4f_moments": "none"}, "notes_on_the_results": {"notes": ["With 2% less and more volume (steps of 0.02 in ln V), and the shape and atoms relaxed, the pressure changes by +1.57 and −1.43 GPa, which is a bulk modulus of 75.1 GPa. Each 1% of volume changes a by 0.25%, b by 0.37% and c by 0.38%, and the angles too.", "The r²SCAN gap changes by −59 meV when squeezed and by +60 meV when stretched, so dE/d ln V is 2.99 eV and dE/dP is −39.8 meV per GPa.", "The gap stays direct, so the least direct gap has nearly the same slope.", "The remaining notes are on the crystal's structure and ground state.", "The crystal lies 11 meV per atom above another structure of this formula, one built by analogy with a form of Tm₂S₃, in space group Ia-3."]}, "run_times": {"this_property": ["Our DFT code, r²SCAN relaxation in a fixed cell, 7 runs (30 atoms, 60 k-points): from 24 s (1 step) to 56 s (3 steps) on 16 vCPUs (AMD EPYC), summing to 5.3 min.", "Our DFT code, r²SCAN single point with band energies, 3 runs (30 atoms, 16 k-points, bands at 42 k-points): 17 to 24 s each on 16 vCPUs (AMD EPYC), summing to 63 s.", "Together these used 1.7 vCPU-hours."]}}